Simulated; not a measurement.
{"formula": "Y4Se3S", "space_group": "Pm-3m", "property": "optical response and colour of a metal", "method": {"name": "r²SCAN", "program": "dft", "known_error": "In our tests on 21 metals, its reflectance near 633 nm missed the measured one by 4 percentage points in the median, but by 19 to 28 in copper, TiN and AuAl₂, and in an earlier test by 38 in VN."}, "notes": ["The spectrum is that of independent particles, without local fields or spin–orbit coupling. The free electrons' damping isn't calculated, but taken as 0.1 eV. The transitions between bands are smeared by 0.1 eV, and their lifetimes, which would smooth peaks and dips, are left out.", "A reflectance is a flat surface's at normal incidence, and the colour is that of its mirror reflection in daylight. They and ε are means over polarisations. The film is free-standing and has that mean ε, and the sunlight is AM1.5G. The sphere is far smaller than the wavelength, and a value for a range is a mean over photon energy.", "The lowest plasmon is taken as the first energy at which ε₁ rises through zero with an ε₂ under 2, or under 5 if that zero is sharp. The strongest peak of energy loss can lie far higher."], "caution": "The crystal's structure or ground state is in some doubt; see the notes after the results.", "structure": {"cell": {"a": 5.705}, "sites": [["Y", "1a", 0, 0, 0], ["Y", "3c", 0, 0.5, 0.5], ["Se", "3d", 0.5, 0, 0], ["S", "1b", 0.5, 0.5, 0.5]], "relaxed_in": "r²SCAN", "starting_structure": "a calculated one from the Alexandria database"}, "values": {"unscreened_plasma_energy_of_free_electrons_eV": 6.39, "lowest_plasmon_eV": 2.86, "interband_onset_eV": null, "width_of_clear_window_above_plasmon_eV": 0.0, "reflectance_percent": {"450 nm": 25, "550 nm": 67, "633 nm": 81, "650 nm": 83}, "permittivity_at_633_nm": {"ε1": -6.0, "ε2": 1.9}, "interband_ε2": {"0.5 eV": 4.8, "0.75 eV": 2.2, "1 eV": 1.8, "1.25 eV": 1.6, "1.5 eV": 1.6, "2 eV": 1.3, "3 eV": 1.1, "5 eV": 4.8}, "plasmonic_quality_−ε1/ε2_at_633_nm": 3.2, "colour_CIELAB": {"L*": 85, "a*": -1, "b*": 44, "C*": 44}, "sunlight_absorbed_by_an_opaque_piece_percent": 26, "daylight_through_a_10_nm_film_percent": 79, "absorption_of_a_small_sphere_in_water_um2_per_um3": {"400 to 700 nm": 59, "700 to 1350 nm": 3.4}, "mean_interband_ε2_from_800_to_2500_nm": 2.1}, "ground_state": {"method": "r²SCAN", "program": "dft", "energy_above_hull_meV_per_atom": 31, "magnetic_order": "none"}, "notes_on_the_results": {"notes": ["With the transitions between bands, the lowest plasmon lies at 2.86 eV, where the mean ε₁ rises through zero and ε₂, with the free electrons' part, is 1.5.", "The mean ε₂ of the transitions between bands is already over 1 at 0.3 eV, the lowest energy that is looked at, so no onset is given. But it falls under 1 higher up. Counting only energies below 5 eV, it stays there longest from 3.21 eV, and that stretch ends at 4.05 eV. It is over 1 at the plasmon, so no clear window, in which it would stay under 1, opens there.", "Between 0.5 and 5 eV, a small sphere of it in water absorbs with its most prominent peak at 2.22 eV, where its cross-section for each volume is 142 μm² per μm³ and ε is −3.4 + 1.7i. The sphere's plasmon needs ε₁ near −3.5 and a small ε₂.", "The remaining notes are on the crystal's structure and ground state.", "Another structure of this formula, one from Alexandria in space group Cmmm, lies 26 meV per atom below the crystal."]}, "run_times": {"this_property": ["r²SCAN single point with independent-particle optics (8 atoms, 500 k-points, 126 bands, k·p interpolation between the k-points): 53 s on 4 vCPUs (AMD EPYC)."]}}